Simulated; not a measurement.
{"formula": "LuBiO3", "space_group": "C2/c", "property": "electric field gradients and quadrupole couplings", "method": {"name": "r²SCAN", "program": "dft", "known_error": "In our tests on 74 crystals, 83 quadrupole couplings of various elements lay typically 10% from the measured ones, and within 25% four times in five, though small ones can be far off."}, "notes": ["The gradients are for atoms at rest. Vzz is the tensor's principal value of largest size. A coupling is the size of eQVzz/h, for the isotope's tabulated quadrupole moment Q (Stone, IAEA, INDC(NDS)-0833, 2021, and for Bi arXiv:2503.19488). A site's number counts its element's sites in the structure's order. The gradients are calculated with harder PAW data than usual, which can change the gradients at elements other than Bi by about a tenth.", "Spin–orbit coupling is left out, which can move the gradients at and beside Lu and Bi. In our tests it moved some heavy elements' by next to nothing, and Bi's in Bi₂Se₃ by over half.", "The remaining notes are on the crystal's structure and ground state.", "With spin–orbit coupling a gap in r²SCAN is usually too narrow, so it needn't be nearer the real one than the gap without."], "structure": {"cell": {"a": 10.25, "b": 6.096, "c": 10.459, "beta": 108.45}, "sites": [["Lu", "4c", 0.25, 0.25, 0], ["Lu", "4e", 0, 0.2497, 0.25], ["Bi", "8f", 0.1362, 0.1689, 0.6347], ["O", "8f", 0.0774, 0.1713, 0.0792], ["O", "8f", 0.1489, 0.0356, 0.8274], ["O", "8f", 0.1673, 0.4593, 0.368]], "relaxed_in": "r²SCAN", "starting_structure": "a calculated one from the Alexandria database"}, "values": {"sites": {"Lu1": {"Vzz_1e21_V_per_m2": 21.1, "asymmetry": 0.13, "isotope": "175Lu", "quadrupole_coupling_size_MHz": 1781, "highest_NQR_line_MHz": 381}, "Lu2": {"Vzz_1e21_V_per_m2": -13.0, "asymmetry": 0.54, "isotope": "175Lu", "quadrupole_coupling_size_MHz": 1094, "highest_NQR_line_MHz": 227}, "Bi": {"Vzz_1e21_V_per_m2": -51.1, "asymmetry": 0.45, "Vzz_axis": "at 52° to its shortest bond (to O)", "isotope": "209Bi", "quadrupole_coupling_size_MHz": 521, "highest_NQR_line_MHz": 85.5}, "O1": {"Vzz_1e21_V_per_m2": 5.73, "asymmetry": 0.03, "isotope": "17O", "quadrupole_coupling_size_MHz": 3.55, "highest_NQR_line_MHz": 1.06}, "O2": {"Vzz_1e21_V_per_m2": 5.42, "asymmetry": 0.27, "isotope": "17O", "quadrupole_coupling_size_MHz": 3.35, "highest_NQR_line_MHz": 0.992}, "O3": {"Vzz_1e21_V_per_m2": 6.24, "asymmetry": 0.34, "isotope": "17O", "quadrupole_coupling_size_MHz": 3.86, "highest_NQR_line_MHz": 1.13}}}, "ground_state": {"method": "r²SCAN", "program": "dft", "energy_above_hull_meV_per_atom": 31, "magnetic_order": "none"}, "notes_on_the_results": {"notes": ["By Löwdin's projections, Bi's p orbital along the axis of Vzz holds 0.67 electrons, and the two across it 0.51 each on average. These counts move charge from anions to cations, so they compare only between sites with like neighbours, and to about 0.03 electron. In our tests an imbalance of under 0.2 electron followed the gradient poorly.", "The remaining notes are on the crystal's structure and ground state.", "The crystal's relaxation began in space group Cc with 20 atoms in the primitive cell, and ended within 0.03 Å of the higher symmetry of space group C2/c.", "Without spin–orbit coupling, a wide gap in r²SCAN of an oxide of Bi is typically within about 10% of the measured edge of absorption."]}, "run_times": {"this_property": ["r²SCAN single point with electric field gradients (20 atoms, 120 k-points, 800 eV cutoff): 46 s on 16 vCPUs (AMD EPYC).", "r²SCAN single point (20 atoms, 120 k-points): 24 s on 16 vCPUs (AMD EPYC).", "Together these used 19 vCPU-minutes."]}}